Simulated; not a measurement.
{"formula": "Rb2CO3", "space_group": "Pnma", "property": "large polarons", "method": {"name": "r²SCAN, by Fröhlich's model and Feynman's solution of it, from the band masses, the Born charges and the vibrations at Γ", "program": "dft", "known_error": "In our tests on six simple semiconductors and halides, the electrons' coupling lay within 20% of the value that follows from measurements in five (listed by Devreese, arXiv:cond-mat/0004497) and was half of it in CuCl (whose measured phonon we took from memory), and holes, edges of d or f bands and compounds of Pb, Bi or Po weren't tested."}, "notes": ["Masses are in electron masses, at the polar phonons' energy from each band edge, and α is the Fröhlich coupling. The model leaves out short-range forces, which can trap a carrier whatever its α.", "The remaining notes are on the crystal's structure and ground state.", "The gap in r²SCAN is typically 20 to 30% too narrow, by our tests."], "structure": {"cell": {"a": 7.484, "b": 5.952, "c": 9.98}, "sites": [["Rb", "4c", 0.0329, 0.25, 0.2265], ["Rb", "4c", 0.1841, 0.25, 0.5823], ["C", "4c", 0.2568, 0.25, 0.9176], ["O", "4c", 0.3221, 0.25, 0.0379], ["O", "8d", 0.2258, 0.0618, 0.8575]], "relaxed_in": "r²SCAN", "starting_structure": "a calculated one from the Materials Project"}, "values": {"electron_frohlich_coupling": 4.78, "electron_polaron_binding_meV": 160, "electron_polaron_mass_m_e": 2.1, "hole_frohlich_coupling": null, "hole_polaron_binding_meV": null, "hole_polaron_mass_m_e": null, "mean_longitudinal_polar_phonon_meV": 31}, "ground_state": {"method": "r²SCAN", "program": "dft", "energy_above_hull_meV_per_atom": 0, "magnetic_order": "none"}, "notes_on_the_results": {"notes": ["ε∞ is 2.30 and ε₀ is 6.43, and 1/ε∞ − 1/ε₀, as a mean over directions, is 0.279. The longitudinal polar modes that screen most lie between 23 and 181 meV. One mean stands for them only roughly.", "Electrons, at Γ: the conductivity mass is 0.58, and α uses ⟨√m⟩² = 0.58. Summed over the polar modes, α is 4.78, and with a mean phonon of 31 meV the length √(ħ/2mω) is 14.5 Å. The polaron is bound by 160 meV, and its mass is 2.1.", "Holes, at Γ: their bands are flat in some direction, so they have no mass, and the model doesn't apply."]}, "run_times": {"this_property": ["r²SCAN DFPT Γ-point phonons, permittivity and Born charges with their ground state (24 atoms, 24 k-points, further k-points of its own for the field's response): 1.8 min on 16 vCPUs (Intel Xeon).", "r²SCAN single point with band energies (24 atoms, 24 k-points, bands at 56 k-points): 15 s on 16 vCPUs (Intel Xeon).", "Together these used 32 vCPU-minutes."]}}